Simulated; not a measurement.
{"formula": "ZnFeSnO4", "space_group": "P4_122", "property": "effective masses", "method": {"name": "r²SCAN+U without spin–orbit coupling or phonons, as the bare bands' conductivity masses, averaged over each edge's carriers at 300 K", "program": "The DFT code and BoltzTraP2 26.3.1"}, "notes": ["A carrier's mass is the harmonic mean over directions.", "The distance to the next band is the least at one k-point, among the states within 0.1 eV of the edge.", "The moments are held in their order, which a real crystal may have lost at 300 K. Another order, even of nearly the same energy, can halve or double a heavy mass.", "These masses can depend strongly on the U, and with the same U two codes differed by a quarter in one of our tests. Real carriers in such a crystal may hop as small polarons, which are left out.", "The remaining notes are on the crystal's structure and ground state.", "In our tests on oxides, the gap in r²SCAN with a U missed measured ones by 0.5 eV on average, and was about as often too wide as too narrow.", "r²SCAN+U can choose the wrong magnetic order, or give one to a crystal that really has none."], "caution": "Some of these results are doubtful; see the notes after them.", "values": {"electron_mass_mₑ": 0.3, "electron_density_of_states_mass_mₑ": 0.29, "effective_density_of_conduction_states_at_300_K_per_cm3": 3.9e+18, "conduction_bottom_at": "Γ", "distance_to_the_next_conduction_band_of_its_spin_eV": 2.18, "hole_mass_mₑ": 6.5, "hole_masses_by_direction_mₑ": {"in the ab plane": 8.0, "along c": 4.8}, "hole_density_of_states_mass_mₑ": 5.2, "effective_density_of_valence_states_at_300_K_per_cm3": 3e+20, "valence_top_at": "M", "distance_to_the_next_valence_band_of_its_spin_eV": 0.06}, "structure": {"cell": {"a": 6.215, "c": 8.613}, "sites": [["Zn", "4a", 0, 0.2319, 0], ["Fe", "4c", 0.2435, 0.2435, 0.375], ["Sn", "4b", 0.5, 0.2404, 0], ["O", "8d", 0.0189, 0.2572, 0.7565], ["O", "8d", 0.2579, 0.476, 0.9905]], "relaxed_in": "r²SCAN+U (U = 2.5 eV on Fe)", "starting_structure": "a calculated one from the Open Quantum Materials Database"}, "ground_state": {"method": "r²SCAN+U", "program": "dft", "energy_above_hull_meV_per_atom": 19, "magnetic_order": "antiferromagnetic"}, "notes_on_the_results": {"notes": ["The gap of these bands, 0.79 eV, is well under HSE06's, 1.35, but HSE06 can overstate the gaps of such compounds, so either may be the nearer.", "The remaining notes are on the crystal's structure and ground state.", "The lowest calculated mixture of competing phases rests on the fitted energy of Fe, with which that metal's compounds are usually off by 0.1 eV for each of its atoms, and seldom by over 0.3. Alloys and other metal-rich compounds of Fe are left out in r²SCAN+U, and one of them might lower the mixture."], "on_the_method": {"known_error": "We have no test on magnets or on bands as narrow as its holes', whose masses depend strongly on the functional and the U, and whose real carriers often hop as small polarons."}}, "run_times": {"this_property": ["r²SCAN+U single point with band energies, 6 runs (28 atoms, 180 k-points, spin-polarised): from 57 s (bands at 80 k-points) to 7.8 min (bands at 320 k-points) on 16 vCPUs, summing to 25 min.", "BoltzTraP2, band interpolation and Boltzmann transport (28 atoms, 6 bands, 351 irreducible k-points): 8 s on 4 vCPUs (AMD EPYC).", "Together these used 6.7 vCPU-hours."]}}